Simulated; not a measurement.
{"formula": "Fr2LiPuBr6", "space_group": "Fm-3m", "property": "band gap", "method": {"name": "HSE06, without phonons or spin–orbit coupling", "program": "dft", "known_error": "We have no test on such magnets, and in our tests on four magnetic dioxides of actinides HSE06 missed the measured gap by 0.3 eV on average."}, "notes": ["The least direct gap is taken within one spin.", "Spin–orbit coupling, which is left out, splits a partly filled f shell, and may change this gap markedly.", "The remaining notes are on the crystal's structure and ground state.", "Nearly all the compounds of Fr from which the hull is built are copies of like elements' compounds, so a missing competing phase is likelier than usual.", "A partly filled 5f shell has several states in r²SCAN, and a calculation can end in one that is up to 0.1 eV per atom above the lowest, with another gap and another ranking of the magnetic orders.", "r²SCAN puts the filled 5f levels of plutonium too high and the empty ones too low, so the real gap may be much wider than r²SCAN's, as it was by 1.5 to 2 eV in our tests of three dioxides.", "r²SCAN+rVV10 can choose the wrong magnetic order, or give one to a crystal that really has none."], "caution": "The crystal's structure or ground state is in some doubt; see the notes after the results.", "values": {"band_gap_eV": 3.36, "gap_type": "indirect", "valence_top_at": "Γ", "conduction_bottom_at": "X", "least_direct_gap_eV": 3.49, "least_direct_gap_at": "Γ", "band_gap_with_spin_orbit_eV": null}, "structure": {"cell": {"a": 11.138}, "sites": [["Fr", "8c", 0.25, 0.25, 0.25], ["Li", "4a", 0, 0, 0], ["Pu", "4b", 0.5, 0.5, 0.5], ["Br", "24e", 0.2441, 0, 0]], "relaxed_in": "r²SCAN+rVV10", "starting_structure": "a guess, made by putting other elements into another crystal's structure, with its cell estimated from like compounds, by learned potentials and a fit to DFT's volumes"}, "ground_state": {"method": "r²SCAN+rVV10", "program": "dft", "energy_above_hull_meV_per_atom": 0, "band_gap_eV": 1.08, "band_gap_with_spin_orbit_eV": 0.82, "magnetic_order": "ferromagnetic", "kind_of_order_is_decided_in_this_method": false}, "notes_on_the_results": {"notes": ["Both edges belong to the majority spin.", "HSE06 with spin–orbit coupling isn't set up here for magnets. The change that the coupling makes in r²SCAN+rVV10 would leave a gap of 3.10 eV, but what it does to this partly filled shell there needn't hold in HSE06.", "The remaining notes are on the crystal's structure and ground state.", "The ground state's moments on plutonium are the spins alone, without the orbital moments that spin–orbit coupling brings. The real moments on plutonium, and their order, may be quite different, or they may vanish.", "A distortion to a lower symmetry strains the crystal by up to 0.5% and shifts atoms by up to 0.02 Å, which is averaged out in the structure that is given."]}, "run_times": {"this_property": ["HSE06 single point with band energies, 2 runs (10 atoms, 3×3×3 k-mesh, bands at 6 k-points, spin-polarised): 5.6 to 6.2 min each on 32 vCPUs (Intel Xeon).", "PBEsol+U single point, 2 runs (10 atoms, 2×2×2 k-mesh, spin-polarised): 18 to 23 s each on 4 vCPUs (Intel Xeon).", "PBEsol+U search for the lowest filling of the orbitals (10 atoms, 2×2×2 k-mesh, spin-polarised, light settings): 2.6 min on 4 vCPUs (Intel Xeon).", "Together these used 6.5 vCPU-hours."]}}